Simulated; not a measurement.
{"formula": "TlGa2PaCl8", "space_group": "P2/m", "property": "refractive index and optical absorption", "method": {"name": "r²SCAN+rVV10 by independent particles, moved to HSE06's gap, without excitons, local fields, phonons or spin–orbit coupling", "program": "dft", "known_error": "In our tests on 54 crystals with direct gaps over 1.2 eV, it missed the refractive index measured below the gap by 3% on average, while Abbe numbers were about a quarter too high, and absorption near the edge was often only half the measured."}, "notes": ["Local fields would lower the index and the absorption most for light polarised perpendicular to its layers. In our tests on four layered semiconductors, that index less the one within the layers was 0.2 to 0.6 too high, so a large birefringence may be half the real one, and a small one many times too small or of the wrong sign. If p, d or f levels of Tl and Pa form a band edge, spin–orbit coupling mixes them, which can brighten a weak or forbidden transition, though not one that parity forbids, and can shrink the spread between polarisations. r²SCAN+rVV10 misplaces the f levels of Pa, so the transitions from or to them are unreliable.", "The onsets share the error of HSE06's gap. In our three tests on gaps that end in an empty f level, HSE06 without spin–orbit coupling lay 0 to 1.1 eV above the measured optical gap.", "In our tests on five halides of Tl or Pb, HSE06's gap with the coupling was 0.4 to 1.0 eV narrower than the measured one.", "Coordinates of k are in the reciprocal axes of the conventional cell.", "The remaining notes are on the crystal's structure and ground state.", "Few compounds of Pa have been made, so a missing competing phase is likelier than usual.", "Where empty 5f levels set the gap, that in r²SCAN+rVV10 can be far narrower than a hybrid functional's, and we haven't tested it against measurement.", "With spin–orbit coupling a gap in r²SCAN+rVV10 is usually too narrow, so it needn't be nearer the real one than the gap without."], "caution": "Some of these results are doubtful; see the notes after them.", "structure": {"cell": {"a": 7.187, "b": 9.231, "c": 5.884, "beta": 108.24}, "sites": [["Tl", "1a", 0, 0, 0], ["Ga", "2l", 0.5, 0.2094, 0.5], ["Pa", "1b", 0, 0.5, 0], ["Cl", "2m", 0.2689, 0, 0.5448], ["Cl", "2n", 0.2136, 0.5, 0.4314], ["Cl", "4o", 0.2262, 0.2964, 0.9412]], "relaxed_in": "r²SCAN+rVV10", "starting_structure": "a calculated one from the Alexandria database"}, "values": {"refractive_index_at_long_wavelengths": 1.95, "electronic_permittivity": 3.79, "refractive_index_at_589_nm": 2.06, "refractive_index_at_589_nm_by_polarisation": {"at 27° from c": 1.95, "along b": 2.11, "at 46° from a": 2.11}, "birefringence_at_long_wavelengths": 0.108, "birefringence_at_589_nm": 0.152, "abbe_number": null, "onset_of_direct_absorption_at_1_per_μm_eV": 2.47, "onset_above_band_gap_eV": 0.31, "onset_of_direct_absorption_at_10_per_μm_eV": 2.6, "direct_absorption_at_589_nm_per_μm": 0, "efficiency_of_an_ideal_solar_cell_0.5_μm_thick_by_direct_absorption_percent": 10.7}, "ground_state": {"method": "r²SCAN+rVV10", "program": "dft", "energy_above_hull_meV_per_atom": 136, "magnetic_order": "none"}, "notes_on_the_results": {"notes": ["Every transition is moved up by 0.98 eV, which makes the least direct gap 2.16 eV, as in HSE06. That is also its band gap, to within 0.02 eV.", "The transition across r²SCAN+rVV10's least direct gap, at the zone-boundary point k = (0.5, 0, −0.5), is forbidden or nearly so: its Kane energy 2|p|²/m is under 0.01 eV. The first transition at that point whose mean Kane energy is 1 eV or more lies 2.73 eV higher.", "Direct absorption that is under 1 per μm, but can still matter in a thick piece, begins at the least direct gap of 2.16 eV.", "Some polarisation reaches 1 per μm at 2.41 eV, and at 2.54 eV all of them do, a spread of 0.13 eV. The first polarisation lies at 11° from c and the last at 17° from c, 6° apart. In between, the strongest absorption falls back to 0.96 per μm, at 2.45 eV.", "Up to 9 eV, the mean ε₂, smoothed by 0.1 eV, has 5 peaks, of which the lowest in energy and the most prominent are 0.80 at 2.6 eV, 0.91 at 3.0 eV, 2.7 at 5.2 eV and 7.6 at 7.3 eV.", "The mean index rises by 0.2830 from 656 to 486 nm, for an Abbe number of 3.7, which doesn't count, since the crystal absorbs at or near those wavelengths.", "Sunlight (AM1.5G) offers 11.5 mA/cm² above the band gap of 2.15 eV, of which a film 500 nm thick on a mirror, with no reflection at its front, absorbs 6.3. With only the radiative loss of a perfect absorber with that gap, a film's efficiency would be 10.7%.", "Spin–orbit coupling, which is left out, narrows the least direct gap by 0.17 eV, and may move the onsets by as much. The absorption at 589 nm could then be much stronger.", "The remaining notes are on the crystal's structure and ground state.", "The crystal's relaxation moved far from the starting structure."]}, "run_times": {"this_property": ["HSE06 single point with band energies (12 atoms, 40 k-points, bands at 6 k-points): 2.8 min on 16 vCPUs (Intel Xeon).", "r²SCAN+rVV10 single point with independent-particle optics (12 atoms, 48 k-points, 131 bands, k·p interpolation between the k-points): 2.0 min on 4 vCPUs (Intel Xeon).", "r²SCAN+rVV10 single point with independent-particle optics (12 atoms, 48 k-points, 1 k-point for the optics, 32 empty bands): 56 s on 4 vCPUs (Intel Xeon).", "Together these used 57 vCPU-minutes."]}}